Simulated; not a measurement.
{"series": "Ions by the loss of I from TiIₙ, in the gas", "what_changes": "the number of I ligands, n", "about": "These values are gathered from the members' own records, and the series may have further members that aren't given here. A pair of members is compared in the methods that have both. The methods disagree on it if two put it in opposite orders, each by more than any stated margin, and it's otherwise too close to tell if one is within that margin. Signs are counted likewise. A percentage is null where the mean size is within the margin. Agreement between methods doesn't show that they're right.", "quantities": [{"quantity": "the threshold at 0 K of dissociative attachment, with the electron on what is lost, in eV", "methods_and_checks": ["A threshold is the least energy that an electron has to bring for the parts at rest, with no barrier or resonance calculated, and a negative one means that the step gives out energy. Single points in PySCF, in a triple-zeta basis with diffuse functions (quadruple zeta for CCSD(T)), on ωB97X-D3(BJ) structures, with a shared spin–orbit shift and, unless the value is vertical, zero-point energy. A member may never have been made. Each ion has the lowest form that any start reached. Other isomers weren't searched for, and may lie lower. Thresholds of attachment aren't checked against measurements."], "members": [{"member": "e⁻ + TiI → Ti + I⁻", "note": "The methods disagree on the spin of Ti: the quintet is lower in r²SCAN-D4, by up to 0.37 eV. The relaxed Ti is taken as the triplet in every method.", "ωB97M-V": -0.08, "PBE0-D3(BJ)": 0.37, "r²SCAN-D4": 0.74, "B2GP-PLYP-D3(BJ)": 0.01, "CCSD(T)": -0.18}, {"member": "e⁻ + TiI2 → TiI + I⁻", "ωB97M-V": 0.59, "PBE0-D3(BJ)": 0.61, "r²SCAN-D4": 0.56, "B2GP-PLYP-D3(BJ)": 0.8, "CCSD(T)": 0.77}, {"member": "e⁻ + TiI3 → TiI2 + I⁻", "ωB97M-V": -0.31, "PBE0-D3(BJ)": -0.06, "r²SCAN-D4": 0.11, "B2GP-PLYP-D3(BJ)": 0.13, "CCSD(T)": -0.01}, {"member": "e⁻ + TiI4 → TiI3 + I⁻", "note": "ωB97M-V is 0.57 eV from CCSD(T) for this value, so the main value is unsure. CCSD(T) is unsure, since its triples move it by 0.90 eV for this value.", "ωB97M-V": -0.89, "PBE0-D3(BJ)": -0.53, "r²SCAN-D4": -0.31, "B2GP-PLYP-D3(BJ)": 0.16, "CCSD(T)": -0.32}], "agreement": {"margin": 0.05, "all methods": {"on_each_member's_sign": {"agree": 1, "disagree": 3}, "on_each_pair's_order": {"agree": 2, "disagree": 3, "too_close_to_tell": 1}}, "PBE0-D3(BJ) against ωB97M-V": {"on_each_member's_sign": {"agree": 3, "disagree": 1}, "on_each_pair's_order": {"agree": 6, "disagree": 0}, "mean_difference": 0.27, "mean_absolute_difference_as_percent_of_the_mean_size": 57.8, "mean_absolute_difference_in_changes_between_members_as_percent_of_their_mean_size": 30.0}, "r²SCAN-D4 against ωB97M-V": {"on_each_member's_sign": {"agree": 2, "disagree": 2}, "on_each_pair's_order": {"agree": 5, "disagree": 1}, "mean_difference": 0.448, "mean_absolute_difference_as_percent_of_the_mean_size": 98.9, "mean_absolute_difference_in_changes_between_members_as_percent_of_their_mean_size": 58.0}, "B2GP-PLYP-D3(BJ) against ωB97M-V": {"on_each_member's_sign": {"agree": 1, "disagree": 2, "too_close_to_tell": 1}, "on_each_pair's_order": {"agree": 3, "disagree": 2, "too_close_to_tell": 1}, "mean_difference": 0.448, "mean_absolute_difference_as_percent_of_the_mean_size": 95.7, "mean_absolute_difference_in_changes_between_members_as_percent_of_their_mean_size": 66.6}, "CCSD(T) against ωB97M-V": {"on_each_member's_sign": {"agree": 3, "disagree": 0, "too_close_to_tell": 1}, "on_each_pair's_order": {"agree": 5, "disagree": 1}, "mean_difference": 0.238, "mean_absolute_difference_as_percent_of_the_mean_size": 61.5, "mean_absolute_difference_in_changes_between_members_as_percent_of_their_mean_size": 45.6}}}, {"quantity": "the threshold at 0 K of dissociative ionisation, in eV", "methods_and_checks": ["A threshold is the least energy that an electron has to bring for the parts at rest, with no barrier or resonance calculated, and a negative one means that the step gives out energy. Single points in PySCF, in a triple-zeta basis with diffuse functions (quadruple zeta for CCSD(T)), on ωB97X-D3(BJ) structures, with a shared spin–orbit shift and, unless the value is vertical, zero-point energy. A member may never have been made. Each ion has the lowest form that any start reached. Other isomers weren't searched for, and may lie lower. The check that follows covers only the members that are marked as within it. On 16 measured thresholds of dissociative ionisation (of halomethanes, three hydrides and three carbonyls), ωB97M-V is off by a mean of 0.25 eV (2.1%), which passes the limit of 3% that was set beforehand, as do its trends."], "members": [{"member": "e⁻ + TiI → Ti⁺ + I + 2 e⁻", "note": "ωB97M-V is 0.40 eV from CCSD(T) for this value, so the main value is unsure. The spin–orbit shift, which is only rough for a transition metal's ions, is 0.29 eV for this value.", "ωB97M-V": 9.44, "PBE0-D3(BJ)": 9.76, "r²SCAN-D4": 9.86, "B2GP-PLYP-D3(BJ)": 9.74, "CCSD(T)": 9.84}, {"member": "e⁻ + TiI2 → TiI⁺ + I + 2 e⁻", "note": "The spin–orbit shift, which is only rough for a transition metal's ions, is 0.31 eV for this value.", "ωB97M-V": 10.34, "PBE0-D3(BJ)": 10.44, "r²SCAN-D4": 10.46, "B2GP-PLYP-D3(BJ)": 10.46, "CCSD(T)": 10.46}, {"member": "e⁻ + TiI3 → TiI2⁺ + I + 2 e⁻", "note": "The spin–orbit shift, which is only rough for a transition metal's ions, is 0.31 eV for this value.", "ωB97M-V": 10.66, "PBE0-D3(BJ)": 10.73, "r²SCAN-D4": 10.74, "B2GP-PLYP-D3(BJ)": 10.78, "CCSD(T)": 10.72}, {"member": "e⁻ + TiI4 → TiI3⁺ + I + 2 e⁻", "note": "The spin–orbit shift, which is only rough for a transition metal's ions, is 0.32 eV for this value.", "ωB97M-V": 10.65, "PBE0-D3(BJ)": 10.73, "r²SCAN-D4": 10.7, "B2GP-PLYP-D3(BJ)": 10.73, "CCSD(T)": 10.61}], "agreement": {"margin": 0.05, "all methods": {"on_each_member's_sign": {"agree": 4, "disagree": 0}, "on_each_pair's_order": {"agree": 5, "disagree": 0, "too_close_to_tell": 1}}, "PBE0-D3(BJ) against ωB97M-V": {"on_each_member's_sign": {"agree": 4, "disagree": 0}, "on_each_pair's_order": {"agree": 5, "disagree": 0, "too_close_to_tell": 1}, "mean_difference": 0.143, "mean_absolute_difference_as_percent_of_the_mean_size": 1.4, "mean_absolute_difference_in_changes_between_members_as_percent_of_their_mean_size": 19.4}, "r²SCAN-D4 against ωB97M-V": {"on_each_member's_sign": {"agree": 4, "disagree": 0}, "on_each_pair's_order": {"agree": 5, "disagree": 0, "too_close_to_tell": 1}, "mean_difference": 0.167, "mean_absolute_difference_as_percent_of_the_mean_size": 1.6, "mean_absolute_difference_in_changes_between_members_as_percent_of_their_mean_size": 29.0}, "B2GP-PLYP-D3(BJ) against ωB97M-V": {"on_each_member's_sign": {"agree": 4, "disagree": 0}, "on_each_pair's_order": {"agree": 5, "disagree": 0, "too_close_to_tell": 1}, "mean_difference": 0.155, "mean_absolute_difference_as_percent_of_the_mean_size": 1.5, "mean_absolute_difference_in_changes_between_members_as_percent_of_their_mean_size": 16.6}, "CCSD(T) against ωB97M-V": {"on_each_member's_sign": {"agree": 4, "disagree": 0}, "on_each_pair's_order": {"agree": 5, "disagree": 0, "too_close_to_tell": 1}, "mean_difference": 0.135, "mean_absolute_difference_as_percent_of_the_mean_size": 1.5, "mean_absolute_difference_in_changes_between_members_as_percent_of_their_mean_size": 34.8}}}, {"quantity": "the threshold at 0 K of dissociative attachment, with the electron on what remains, in eV", "methods_and_checks": ["A threshold is the least energy that an electron has to bring for the parts at rest, with no barrier or resonance calculated, and a negative one means that the step gives out energy. Single points in PySCF, in a triple-zeta basis with diffuse functions (quadruple zeta for CCSD(T)), on ωB97X-D3(BJ) structures, with a shared spin–orbit shift and, unless the value is vertical, zero-point energy. A member may never have been made. Each ion has the lowest form that any start reached. Other isomers weren't searched for, and may lie lower. Thresholds of attachment aren't checked against measurements."], "members": [{"member": "e⁻ + TiI → Ti⁻ + I", "note": "The spin–orbit shift, which is only rough for a transition metal's ions, is 0.29 eV for this value.", "ωB97M-V": 2.79, "PBE0-D3(BJ)": 2.95, "r²SCAN-D4": 2.92, "B2GP-PLYP-D3(BJ)": 3.04, "CCSD(T)": 2.86}, {"member": "e⁻ + TiI2 → TiI⁻ + I", "ωB97M-V": 2.21, "PBE0-D3(BJ)": 2.47, "r²SCAN-D4": 2.56, "B2GP-PLYP-D3(BJ)": 2.43, "CCSD(T)": 2.26}, {"member": "e⁻ + TiI3 → TiI2⁻ + I", "note": "ωB97M-V is 0.46 eV from CCSD(T) for this value, so the main value is unsure. The doublet of TiI2⁻ lies too close to its quartet to be sure of its spin.", "ωB97M-V": 0.94, "PBE0-D3(BJ)": 1.2, "r²SCAN-D4": 1.34, "B2GP-PLYP-D3(BJ)": 1.47, "CCSD(T)": 1.41}, {"member": "e⁻ + TiI4 → TiI3⁻ + I", "note": "ωB97M-V is 0.94 eV from CCSD(T) for this value, so the main value is unsure. CCSD(T) is unsure, since its triples move it by 1.41 eV for this value.", "ωB97M-V": -0.8, "PBE0-D3(BJ)": -0.13, "r²SCAN-D4": 0.35, "B2GP-PLYP-D3(BJ)": 0.65, "CCSD(T)": 0.13}], "agreement": {"margin": 0.05, "all methods": {"on_each_member's_sign": {"agree": 3, "disagree": 1}, "on_each_pair's_order": {"agree": 6, "disagree": 0}}, "PBE0-D3(BJ) against ωB97M-V": {"on_each_member's_sign": {"agree": 4, "disagree": 0}, "on_each_pair's_order": {"agree": 6, "disagree": 0}, "mean_difference": 0.338, "mean_absolute_difference_as_percent_of_the_mean_size": 20.0, "mean_absolute_difference_in_changes_between_members_as_percent_of_their_mean_size": 12.7}, "r²SCAN-D4 against ωB97M-V": {"on_each_member's_sign": {"agree": 3, "disagree": 1}, "on_each_pair's_order": {"agree": 6, "disagree": 0}, "mean_difference": 0.508, "mean_absolute_difference_as_percent_of_the_mean_size": 30.1, "mean_absolute_difference_in_changes_between_members_as_percent_of_their_mean_size": 25.8}, "B2GP-PLYP-D3(BJ) against ωB97M-V": {"on_each_member's_sign": {"agree": 3, "disagree": 1}, "on_each_pair's_order": {"agree": 6, "disagree": 0}, "mean_difference": 0.613, "mean_absolute_difference_as_percent_of_the_mean_size": 36.4, "mean_absolute_difference_in_changes_between_members_as_percent_of_their_mean_size": 33.0}, "CCSD(T) against ωB97M-V": {"on_each_member's_sign": {"agree": 3, "disagree": 1}, "on_each_pair's_order": {"agree": 6, "disagree": 0}, "mean_difference": 0.38, "mean_absolute_difference_as_percent_of_the_mean_size": 22.6, "mean_absolute_difference_in_changes_between_members_as_percent_of_their_mean_size": 25.2}}}]}